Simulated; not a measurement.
{"formula": "Ti4VO8", "space_group": "P1", "property": "band gap", "method": {"name": "HSE06, without phonons or spin–orbit coupling", "program": "dft", "known_error": "In our tests on seven magnetic oxides of Ti or V, HSE06's gap was 0.9 to 2.2 eV wider than the measured one."}, "notes": ["Whether the gap is direct is judged in the zone of the magnetic cell, which is twice as large as the crystal's primitive cell and folds its bands.", "HSE06 can hold up moments and open a false gap in a compound that is really a metal, as many with one d electron or a mixed valence are.", "The remaining notes are on the crystal's structure and ground state.", "r²SCAN+U can choose the wrong magnetic order, or give one to a crystal that really has none.", "With a U, an order of the d orbitals can distort a crystal far more than it really does."], "structure": {"cell": {"a": 5.871, "b": 5.909, "c": 5.96, "alpha": 119.55, "beta": 118.81, "gamma": 90.3}, "sites": [["Ti", "1a", 0, 0, 0], ["Ti", "1a", 0.0239, 0.5285, 0.4903], ["Ti", "1a", 0.0529, 0.4919, 0.9843], ["Ti", "1a", 0.527, 0.0202, 0.4913], ["V", "1a", 0.5267, 0.508, 0.4905], ["O", "1a", 0.2498, 0.7675, 0.9913], ["O", "1a", 0.2534, 0.265, 0.0119], ["O", "1a", 0.2572, 0.7302, 0.4489], ["O", "1a", 0.2639, 0.2435, 0.4523], ["O", "1a", 0.7811, 0.7896, 0.5353], ["O", "1a", 0.798, 0.7412, 0.9685], ["O", "1a", 0.801, 0.2665, 0.9911], ["O", "1a", 0.8027, 0.296, 0.5287]], "relaxed_in": "r²SCAN+U (U = 1.4 eV on Ti and 1 eV on V)", "starting_structure": "a calculated one from the Alexandria database"}, "values": {"band_gap_eV": 1.23, "gap_type": "indirect", "least_direct_gap_eV": 1.42, "sizes_of_the_largest_moments_within_atomic_spheres_μB": {"V": 1.9, "Ti": 0.72}}, "ground_state": {"method": "r²SCAN+U", "program": "dft", "energy_above_hull_meV_per_atom": 152, "band_gap_eV": 0.61, "magnetic_order": "antiferromagnetic"}, "notes_on_the_results": {"notes": ["The remaining notes are on the crystal's structure and ground state.", "The crystal's relaxation began in space group C2/m with 13 atoms in the primitive cell, and didn't keep that symmetry."]}, "run_times": {"this_property": ["HSE06 single point with band energies (26 atoms, 24 k-points, bands at 6 k-points, spin-polarised): 2.3 min on 16 vCPUs (AMD EPYC)."]}}